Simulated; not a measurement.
{"formula": "Ce2W3O12", "space_group": "C2/c", "property": "band gap and magnetic moments under pressure", "method": {"name": "r²SCAN+U (U = 1 eV on Ce and 3 eV on W), from cells of slightly less and more volume with the shape and atoms relaxed, at 0 K", "program": "dft", "known_error": "In our tests of r²SCAN on nine mostly stiff crystals without moments, the gap's dE/d ln V was on average 1.0 eV from the measured one and its dE/dP 7 meV per GPa, though a soft crystal's error per GPa can be many times that, and those tests say nothing of a magnet's slopes."}, "notes": ["The slopes leave out spin–orbit coupling, which can change them.", "The remaining notes are on the crystal's structure and ground state.", "In our tests on UO₂, CeO₂ and CeF₃, the gap in r²SCAN+U was about 1 to 3 eV too narrow (against the measured gaps in Chen and Kaltsoyannis, J. Phys. Chem. C 126, 11426, 2022; Lukens et al., Chemical Science, 2023; and Itoh et al., Journal of Luminescence, 2009).", "r²SCAN+U can choose the wrong magnetic order, or give one to a crystal that really has none."], "caution": "The crystal's structure or ground state is in some doubt; see the notes after the results.", "values": {"gap_slope_with_pressure_meV_per_GPa": -71.5, "gap_slope_with_log_volume_eV": 4.67, "least_direct_gap_slope_with_log_volume_eV": 4.64, "log_moment_slope_with_log_volume": 0.0, "hydrostatic_bulk_modulus_GPa": 65.2}, "structure": {"cell": {"a": 7.872, "b": 11.754, "c": 11.659, "beta": 109.66}, "sites": [["Ce", "8f", 0.1802, 0.1267, 0.0955], ["W", "4e", 0, 0.8827, 0.25], ["W", "8f", 0.1543, 0.3543, 0.5472], ["O", "8f", 0.0127, 0.0404, 0.8871], ["O", "8f", 0.0689, 0.3003, 0.9603], ["O", "8f", 0.1164, 0.2127, 0.4268], ["O", "8f", 0.1364, 0.4627, 0.4412], ["O", "8f", 0.192, 0.2044, 0.7805], ["O", "8f", 0.2229, 0.423, 0.6924]], "relaxed_in": "r²SCAN+U (U = 1 eV on Ce and 3 eV on W)", "starting_structure": "a measured one from the Crystallography Open Database"}, "ground_state": {"method": "r²SCAN+U", "program": "dft", "energy_above_hull_meV_per_atom": 0, "band_gap_eV": 1.57, "band_gap_with_spin_orbit_eV": 1.5, "magnetic_order": "ferromagnetic", "kind_of_order_is_decided_in_this_method": false}, "notes_on_the_results": {"notes": ["With 2% less and more volume (steps of 0.02 in ln V), and the shape and atoms relaxed, in the same magnetic order, the pressure changes by +1.36 and −1.25 GPa, which is a bulk modulus of 65.2 GPa. Each 1% of volume changes a by 0.33%, b by 0.38% and c by 0.29%, and the angles too.", "The r²SCAN+U gap changes by −92 meV when squeezed and by +94 meV when stretched, so dE/d ln V is 4.67 eV and dE/dP is −71.5 meV per GPa.", "The least direct gap changes by −92 meV when squeezed and by +94 meV when stretched, so its dE/d ln V is 4.64 eV and its dE/dP is −71.2 meV per GPa.", "The integral of the spin density's size, which is 0.13 μB per atom, changes by 0.00% when squeezed and by 0.00% when stretched, so d ln m/d ln V is 0.00. The net moment doesn't change.", "The remaining notes are on the crystal's structure and ground state.", "The magnetic order is undecided, since the lowest states are too close to rank with confidence."]}, "run_times": {"this_property": ["r²SCAN+U relaxation in a fixed cell, 7 runs (34 atoms, 96 k-points, spin-polarised): from 4.8 min (3 steps) to 41 min (9 steps) on 16 vCPUs, summing to 2.2 h.", "r²SCAN+U single point with band energies, 3 runs (34 atoms, 96 k-points, spin-polarised): from 1.8 min to 3.0 min (both of those: bands at 51 k-points) on 16 vCPUs, summing to 7.4 min.", "Together these used 38 vCPU-hours."]}}